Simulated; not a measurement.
{"material": "amorphous Al₂O₃ on GaSb", "family": "amorphous insulators on silicon, germanium and other cubic channels", "design": {"channel": "GaSb", "host": "Al", "guest": "Al", "share": 0.2, "nitrogen": 0}, "what": "one periodic stack of amorphous Al₂O₃ and GaSb(001), with two interfaces", "formula": "Al74Ga48O123Sb40", "method": "A stack is periodic, with two abrupt interfaces on GaSb(001), and has no native oxide, interlayer, hydrogen or fixed charge. Both of the channel's faces end in Ga. The insulator has just enough extra anions to take the electrons of the faces' cut bonds. The insulator was melted and quenched between the faces by the learned potential PET-MAD, with every mass set to 25 u, under restraints that keep the channel whole, its back bonds free of anions, the anions apart and the film unpolarised. Then r²SCAN relaxed it for up to about eight steps at one k-point, with the channel's inner planes held, and lined up the two sides by the potentials at their atoms. The insulator's edges are medians over 6 cells of the glass alone, which PET-MAD quenched and r²SCAN relaxed. They are from PBE0 with 1/ε∞ of exact exchange, in one snapshot of PET-MAD's zero-point and 300 K vibrations. The channel's edges are HSE06's at r²SCAN's lattice, with the valence edge raised as spin–orbit coupling raises r²SCAN's. The code is our DFT code, but for the channel's lattice and spin–orbit shift and the glass's ε∞, which are VASP's.", "check_against_measurements": {"summary": "This method failed its check, against internal photoemission from one group on 12 channels and photoemission from seven groups on silicon. Between channels, a change in the insulator's conduction edge over the channel's valence edge was 0.68 eV off (root mean square), where 0.5 was allowed and predicting no change gives 0.70. A change of insulator was 0.69 eV off for electrons, against 0.64, and 0.87 for holes, against 0.92. Without silica, both were about twice as far off as predicting no change. Against internal photoemission, the conduction edges of insulators other than silica lay 0.5 eV too low on silicon, on average, and 0.5 eV too high on germanium. Barriers for holes were 0.7 eV too high on average, and Al₂O₃'s and HfO₂'s on silicon 0.9 to 2.3 eV too high. Nine of the alloy channels weren't compared, SiGe among them. The channel's gap, which the barrier for electrons subtracts, is unchecked, as are the density, the permittivity and the bonds.", "properties": {}}, "caveats": ["The potential feels no long-range field, and it sets where the ions near the interface end up, and so the interface's dipole. Melting eight pairs again in r²SCAN moved their mean barriers by up to 0.7 eV, and the standard errors leave that out.", "A stack has a gap if r²SCAN gives it over 0.3 eV at its one k-point. The others are averaged in, and the mean is unsound if they are the majority.", "By our own rule, a cell is partly crystallised if its cations' strongest Bragg peak is over half a perfect crystal's. Glassy ones have 0.15 to 0.4 of it, and some lie between.", "The hybrid's gaps of these glasses can miss those of real films by about 2 eV either way. Silica's is 9.9 eV against a measured 8.9 (Afanas'ev and Stesmans, 2000)."], "against_photoemission": "In this design's mean, the insulator's conduction edge over the channel's valence edge is 0.17 eV below one group's measured value, and the barrier for holes is 1.37 eV above what follows from that group's gap of the insulator.", "this_stack": {"electron_barrier_ev": 1.835, "hole_barrier_ev": 4.899, "r2scan_gap_at_one_k_point_ev": 0.863}, "mean_of_all_stacks": {"electron_barrier_ev": 2.362, "hole_barrier_ev": 4.372, "percent_with_a_gap": 100.0}, "partly_crystallised": false, "strongest_bragg_peak_of_the_cations": 0.185, "mean_atom_of_the_channel_faces": {"bonds_to_insulator_anions": 2.062, "bonds_to_insulator_cations": 0.312, "bonds_along_the_face": 0.0, "share_with_under_four_bonds": 0.062}, "largest_force_left_ev_angstrom": 0.105, "quench_ps": 14.1, "structure_from_learned_potential": {"lattice_angstrom": [[12.272, 0.0, 0.0], [0.0, 12.272, 0.0], [0.0, 0.0, 32.57]], "sites_fractional": [["Ga", 0.0525, 0.8793, 0.5058], ["Ga", 0.2416, 0.2437, 0.4722], ["Ga", 0.9904, 0.5006, 0.4746], ["Ga", 0.2726, 0.7913, 0.4677], ["Ga", 0.4684, 0.0041, 0.4674], ["Ga", 0.8823, 0.2349, 0.4856], ["Ga", 0.5288, 0.517, 0.4733], ["Ga", 0.7101, 0.7434, 0.4583], ["Sb", 0.1308, 0.3887, 0.4245], ["Sb", 0.3575, 0.1285, 0.4186], ["Sb", 0.1048, 0.8744, 0.4251], ["Sb", 0.3815, 0.6302, 0.4277], ["Sb", 0.6357, 0.3597, 0.4331], ["Sb", 0.9157, 0.0994, 0.4253], ["Sb", 0.6089, 0.8933, 0.419], ["Sb", 0.8671, 0.6228, 0.4253], ["Ga", 0.0043, 0.2548, 0.3786], ["Ga", 0.2417, 0.9956, 0.3756], ["Ga", 0.9947, 0.7421, 0.377], ["Ga", 0.2566, 0.5081, 0.3778], ["Ga", 0.5027, 0.2574, 0.3799], ["Ga", 0.7558, 0.0111, 0.3781], ["Ga", 0.4973, 0.7497, 0.376], ["Ga", 0.7396, 0.4883, 0.3798], ["Sb", 0.125, 0.125, 0.3297], ["Sb", 0.375, 0.375, 0.3297], ["Sb", 0.125, 0.625, 0.3297], ["Sb", 0.375, 0.875, 0.3297], ["Sb", 0.625, 0.125, 0.3297], ["Sb", 0.875, 0.375, 0.3297], ["Sb", 0.625, 0.625, 0.3297], ["Sb", 0.875, 0.875, 0.3297], ["Ga", 0.0, 0.0, 0.2826], ["Ga", 0.25, 0.25, 0.2826], ["Ga", 0.0, 0.5, 0.2826], ["Ga", 0.25, 0.75, 0.2826], ["Ga", 0.5, 0.0, 0.2826], ["Ga", 0.75, 0.25, 0.2826], ["Ga", 0.5, 0.5, 0.2826], ["Ga", 0.75, 0.75, 0.2826], ["Sb", 0.125, 0.375, 0.2355], ["Sb", 0.375, 0.125, 0.2355], ["Sb", 0.125, 0.875, 0.2355], ["Sb", 0.375, 0.625, 0.2355], ["Sb", 0.625, 0.375, 0.2355], ["Sb", 0.875, 0.125, 0.2355], ["Sb", 0.625, 0.875, 0.2355], ["Sb", 0.875, 0.625, 0.2355], ["Ga", 0.0, 0.25, 0.1884], ["Ga", 0.25, 0.0, 0.1884], ["Ga", 0.0, 0.75, 0.1884], ["Ga", 0.25, 0.5, 0.1884], ["Ga", 0.5, 0.25, 0.1884], ["Ga", 0.75, 0.0, 0.1884], ["Ga", 0.5, 0.75, 0.1884], ["Ga", 0.75, 0.5, 0.1884], ["Sb", 0.125, 0.125, 0.1413], ["Sb", 0.375, 0.375, 0.1413], ["Sb", 0.125, 0.625, 0.1413], ["Sb", 0.375, 0.875, 0.1413], ["Sb", 0.625, 0.125, 0.1413], ["Sb", 0.875, 0.375, 0.1413], ["Sb", 0.625, 0.625, 0.1413], ["Sb", 0.875, 0.875, 0.1413], ["Ga", 0.0009, 0.9984, 0.0915], ["Ga", 0.2495, 0.252, 0.0953], ["Ga", 0.9951, 0.5074, 0.0952], ["Ga", 0.2473, 0.7516, 0.0943], ["Ga", 0.4993, 0.0002, 0.0963], ["Ga", 0.7529, 0.25, 0.0946], ["Ga", 0.5031, 0.5002, 0.0937], ["Ga", 0.7556, 0.7471, 0.0929], ["Sb", 0.1273, 0.3861, 0.0535], ["Sb", 0.3803, 0.1315, 0.0499], ["Sb", 0.137, 0.8772, 0.0414], ["Sb", 0.3615, 0.6127, 0.0496], ["Sb", 0.65, 0.3917, 0.0455], ["Sb", 0.8757, 0.1292, 0.0466], ["Sb", 0.6266, 0.8771, 0.052], ["Sb", 0.8942, 0.6341, 0.0406], ["Ga", 0.0124, 0.2607, 0.0072], ["Ga", 0.296, 0.9823, 0.0007], ["Ga", 0.056, 0.7248, 0.991], ["Ga", 0.2264, 0.5058, 0.9968], ["Ga", 0.5278, 0.2477, 0.0106], ["Ga", 0.717, 0.0345, 0.0061], ["Ga", 0.4758, 0.7599, 0.0148], ["Ga", 0.8249, 0.467, 0.9959], ["Al", 0.7427, 0.8454, 0.9333], ["Al", 0.8366, 0.0331, 0.629], ["Al", 0.7221, 0.4565, 0.5908], ["O", 0.8497, 0.6053, 0.8667], ["O", 0.9213, 0.1652, 0.5383], ["Al", 0.7774, 0.6142, 0.9153], ["O", 0.8257, 0.4924, 0.9375], ["O", 0.2518, 0.4231, 0.7744], ["O", 0.8391, 0.3626, 0.772], ["O", 0.6138, 0.5835, 0.7043], ["Al", 0.9841, 0.8837, 0.9152], ["O", 0.5032, 0.7191, 0.9603], ["O", 0.8615, 0.1893, 0.7158], ["O", 0.0828, 0.6918, 0.8553], ["O", 0.5218, 0.0806, 0.5092], ["O", 0.0505, 0.5186, 0.9051], ["Al", 0.1359, 0.3422, 0.7082], ["O", 0.0596, 0.5185, 0.526], ["Al", 0.8747, 0.22, 0.7723], ["O", 0.4084, 0.2787, 0.8141], ["O", 0.7718, 0.1393, 0.7927], ["Al", 0.3643, 0.3736, 0.5407], ["O", 0.9385, 0.3689, 0.9763], ["O", 0.5183, 0.6563, 0.775], ["O", 0.4676, 0.2894, 0.5666], ["Al", 0.7336, 0.6558, 0.7136], ["Al", 0.3876, 0.3711, 0.9333], ["O", 0.388, 0.467, 0.5989], ["O", 0.5215, 0.8944, 0.6136], ["O", 0.2519, 0.0377, 0.9473], ["Al", 0.4697, 0.5906, 0.7221], ["Al", 0.136, 0.3447, 0.6163], ["O", 0.6434, 0.615, 0.8979], ["O", 0.0047, 0.9569, 0.8671], ["O", 0.2222, 0.4113, 0.5412], ["Al", 0.456, 0.1961, 0.8549], ["Al", 0.3254, 0.7791, 0.8701], ["Al", 0.7238, 0.117, 0.7054], ["Al", 0.8518, 0.9784, 0.8593], ["O", 0.3279, 0.8615, 0.6823], ["O", 0.4814, 0.0272, 0.9329], ["O", 0.6322, 0.9377, 0.7831], ["O", 0.7993, 0.3417, 0.5886], ["Al", 0.5194, 0.2375, 0.7753], ["O", 0.7188, 0.7716, 0.7441], ["O", 0.7272, 0.7989, 0.5113], ["Al", 0.4006, 0.9861, 0.6007], ["Al", 0.4177, 0.5876, 0.5611], ["Al", 0.6192, 0.0094, 0.6114], ["O", 0.2321, 0.6213, 0.6674], ["O", 0.3428, 0.0966, 0.8676], ["Al", 0.2533, 0.7398, 0.6971], ["O", 0.2189, 0.8653, 0.8501], ["O", 0.7588, 0.306, 0.8487], ["Al", 0.5698, 0.5457, 0.6531], ["Al", 0.8026, 0.8635, 0.5513], ["O", 0.2614, 0.402, 0.6911], ["O", 0.9016, 0.9342, 0.6616], ["O", 0.8597, 0.926, 0.8059], ["O", 0.4265, 0.4925, 0.8313], ["O", 0.1751, 0.4845, 0.6149], ["Al", 0.927, 0.2537, 0.6714], ["O", 0.6136, 0.1862, 0.7278], ["Al", 0.0817, 0.366, 0.5292], ["Al", 0.1735, 0.5478, 0.5597], ["Al", 0.3779, 0.7447, 0.7731], ["O", 0.3722, 0.6919, 0.6035], ["O", 0.3233, 0.0787, 0.5585], ["Al", 0.1275, 0.5045, 0.7753], ["O", 0.7428, 0.9625, 0.9608], ["O", 0.047, 0.4378, 0.7363], ["O", 0.1409, 0.6812, 0.5886], ["O", 0.414, 0.8881, 0.9907], ["Al", 0.7333, 0.6908, 0.6257], ["Al", 0.2647, 0.9536, 0.531], ["O", 0.7554, 0.975, 0.5876], ["O", 0.3684, 0.8679, 0.9096], ["O", 0.1926, 0.8111, 0.5213], ["O", 0.1144, 0.7788, 0.6726], ["Al", 0.4867, 0.8684, 0.9415], ["O", 0.598, 0.4373, 0.6195], ["O", 0.4329, 0.5032, 0.916], ["O", 0.1464, 0.6144, 0.9701], ["O", 0.4555, 0.4684, 0.7491], ["Al", 0.7255, 0.3857, 0.8077], ["O", 0.4936, 0.8793, 0.8407], ["O", 0.3518, 0.2866, 0.8905], ["O", 0.5098, 0.0842, 0.5915], ["O", 0.4169, 0.25, 0.7354], ["O", 0.6252, 0.146, 0.9844], ["Al", 0.902, 0.4404, 0.7337], ["Al", 0.2604, 0.7461, 0.5695], ["O", 0.7655, 0.551, 0.6339], ["O", 0.6239, 0.6346, 0.4836], ["O", 0.2628, 0.6631, 0.8974], ["Al", 0.8795, 0.5237, 0.6635], ["O", 0.4517, 0.4854, 0.5226], ["O", 0.0991, 0.1955, 0.9719], ["O", 0.4359, 0.534, 0.6716], ["O", 0.3518, 0.6703, 0.728], ["Al", 0.3513, 0.3797, 0.7335], ["O", 0.3529, 0.9152, 0.4893], ["Al", 0.0209, 0.878, 0.6881], ["O", 0.1261, 0.6424, 0.7744], ["O", 0.5903, 0.6782, 0.6329], ["Al", 0.6008, 0.7949, 0.776], ["Al", 0.757, 0.9995, 0.7806], ["O", 0.6894, 0.528, 0.8068], ["O", 0.947, 0.3648, 0.4998], ["O", 0.2885, 0.6234, 0.5398], ["O", 0.2488, 0.8243, 0.762], ["O", 0.2399, 0.4654, 0.8604], ["Al", 0.5167, 0.6195, 0.9214], ["O", 0.5288, 0.6899, 0.5552], ["Al", 0.4806, 0.3513, 0.6139], ["O", 0.1332, 0.0089, 0.5159], ["O", 0.5951, 0.3564, 0.7898], ["O", 0.3577, 0.2579, 0.5075], ["O", 0.7875, 0.7191, 0.95], ["O", 0.8457, 0.8739, 0.8967], ["Al", 0.5527, 0.1517, 0.9368], ["O", 0.5293, 0.1236, 0.8131], ["Al", 0.3518, 0.0083, 0.9097], ["Al", 0.1719, 0.7453, 0.8082], ["O", 0.1562, 0.0487, 0.7979], ["O", 0.8651, 0.1238, 0.8732], ["O", 0.8434, 0.5641, 0.7177], ["O", 0.7021, 0.0202, 0.8524], ["O", 0.0302, 0.3293, 0.5799], ["O", 0.3075, 0.0209, 0.7305], ["O", 0.4812, 0.2734, 0.9558], ["Al", 0.2419, 0.2013, 0.8738], ["Al", 0.1107, 0.651, 0.64], ["O", 0.1002, 0.1046, 0.5893], ["O", 0.8889, 0.6869, 0.7999], ["Al", 0.9855, 0.1984, 0.8649], ["Al", 0.1123, 0.9454, 0.8341], ["Al", 0.573, 0.9912, 0.8271], ["Al", 0.2339, 0.1348, 0.5992], ["Al", 0.7267, 0.1685, 0.8543], ["O", 0.4922, 0.0368, 0.6884], ["O", 0.4792, 0.2696, 0.6556], ["O", 0.8786, 0.387, 0.6827], ["O", 0.9894, 0.2031, 0.8074], ["O", 0.3147, 0.8832, 0.5764], ["Al", 0.666, 0.6733, 0.536], ["O", 0.0392, 0.7582, 0.9335], ["O", 0.0678, 0.8539, 0.7947], ["Al", 0.1006, 0.4294, 0.8643], ["Al", 0.9513, 0.424, 0.9258], ["O", 0.2819, 0.402, 0.9651], ["Al", 0.2498, 0.9859, 0.6808], ["Al", 0.3524, 0.5662, 0.8707], ["O", 0.5836, 0.1883, 0.8856], ["Al", 0.3034, 0.5069, 0.6468], ["O", 0.9884, 0.5915, 0.6485], ["O", 0.4559, 0.6883, 0.8774], ["O", 0.937, 0.8873, 0.5391], ["Al", 0.195, 0.9581, 0.7561], ["Al", 0.1226, 0.6511, 0.9104], ["O", 0.7541, 0.7536, 0.5809], ["O", 0.6087, 0.843, 0.9109], ["Al", 0.4479, 0.1597, 0.5429], ["O", 0.2524, 0.2686, 0.6108], ["Al", 0.5344, 0.5025, 0.7945], ["Al", 0.0645, 0.1203, 0.5384], ["Al", 0.5698, 0.7744, 0.8652], ["O", 0.0243, 0.9782, 0.9505], ["O", 0.1432, 0.233, 0.7411], ["Al", 0.1114, 0.0837, 0.942], ["Al", 0.1296, 0.193, 0.7905], ["O", 0.0001, 0.3323, 0.8859], ["Al", 0.9049, 0.2551, 0.5813], ["O", 0.1199, 0.9721, 0.7067], ["O", 0.7684, 0.9908, 0.7262], ["O", 0.3154, 0.702, 0.8205], ["O", 0.1227, 0.2306, 0.5104], ["Al", 0.806, 0.8636, 0.7038], ["Al", 0.3182, 0.3881, 0.823], ["Al", 0.4992, 0.7555, 0.6027], ["O", 0.1141, 0.1422, 0.8889], ["O", 0.0365, 0.4856, 0.8201], ["O", 0.7744, 0.7479, 0.6723], ["O", 0.2953, 0.0443, 0.6358], ["O", 0.9324, 0.833, 0.7285], ["O", 0.7111, 0.5481, 0.5526], ["Al", 0.4911, 0.18, 0.6947], ["O", 0.0652, 0.2987, 0.6637], ["O", 0.896, 0.1684, 0.6283], ["Al", 0.4245, 0.9382, 0.7162], ["O", 0.7071, 0.0679, 0.6533], ["Al", 0.934, 0.8171, 0.7822], ["Al", 0.9757, 0.615, 0.8365], ["O", 0.6659, 0.7496, 0.826], ["O", 0.4728, 0.8442, 0.7522], ["Al", 0.7607, 0.6439, 0.8252], ["O", 0.1887, 0.275, 0.8315]]}, "structure_after_r2scan": {"lattice_angstrom": [[12.272, 0.0, 0.0], [0.0, 12.272, 0.0], [0.0, 0.0, 32.57]], "sites_fractional": [["Ga", 0.0548, 0.8679, 0.5032], ["Ga", 0.2446, 0.2369, 0.4704], ["Ga", 0.9922, 0.4928, 0.4735], ["Ga", 0.2783, 0.7799, 0.4662], ["Ga", 0.4706, 0.9972, 0.4653], ["Ga", 0.8904, 0.2244, 0.4838], ["Ga", 0.5316, 0.5066, 0.4718], ["Ga", 0.711, 0.7352, 0.457], ["Sb", 0.1348, 0.385, 0.424], ["Sb", 0.3584, 0.123, 0.4172], ["Sb", 0.1127, 0.8575, 0.424], ["Sb", 0.3869, 0.6243, 0.4273], ["Sb", 0.639, 0.3509, 0.4322], ["Sb", 0.9172, 0.0954, 0.4226], ["Sb", 0.6121, 0.8879, 0.4187], ["Sb", 0.8681, 0.6161, 0.4248], ["Ga", 0.0045, 0.2541, 0.378], ["Ga", 0.237, 0.9913, 0.3757], ["Ga", 0.9914, 0.738, 0.376], ["Ga", 0.2574, 0.5082, 0.3771], ["Ga", 0.5025, 0.2558, 0.3791], ["Ga", 0.755, 0.0095, 0.3777], ["Ga", 0.4974, 0.749, 0.3752], ["Ga", 0.7374, 0.4842, 0.3791], ["Sb", 0.125, 0.125, 0.3297], ["Sb", 0.375, 0.375, 0.3297], ["Sb", 0.125, 0.625, 0.3297], ["Sb", 0.375, 0.875, 0.3297], ["Sb", 0.625, 0.125, 0.3297], ["Sb", 0.875, 0.375, 0.3297], ["Sb", 0.625, 0.625, 0.3297], ["Sb", 0.875, 0.875, 0.3297], ["Ga", 0.0, 0.0, 0.2826], ["Ga", 0.25, 0.25, 0.2826], ["Ga", 0.0, 0.5, 0.2826], ["Ga", 0.25, 0.75, 0.2826], ["Ga", 0.5, 0.0, 0.2826], ["Ga", 0.75, 0.25, 0.2826], ["Ga", 0.5, 0.5, 0.2826], ["Ga", 0.75, 0.75, 0.2826], ["Sb", 0.125, 0.375, 0.2355], ["Sb", 0.375, 0.125, 0.2355], ["Sb", 0.125, 0.875, 0.2355], ["Sb", 0.375, 0.625, 0.2355], ["Sb", 0.625, 0.375, 0.2355], ["Sb", 0.875, 0.125, 0.2355], ["Sb", 0.625, 0.875, 0.2355], ["Sb", 0.875, 0.625, 0.2355], ["Ga", 0.0, 0.25, 0.1884], ["Ga", 0.25, 0.0, 0.1884], ["Ga", 0.0, 0.75, 0.1884], ["Ga", 0.25, 0.5, 0.1884], ["Ga", 0.5, 0.25, 0.1884], ["Ga", 0.75, 0.0, 0.1884], ["Ga", 0.5, 0.75, 0.1884], ["Ga", 0.75, 0.5, 0.1884], ["Sb", 0.125, 0.125, 0.1413], ["Sb", 0.375, 0.375, 0.1413], ["Sb", 0.125, 0.625, 0.1413], ["Sb", 0.375, 0.875, 0.1413], ["Sb", 0.625, 0.125, 0.1413], ["Sb", 0.875, 0.375, 0.1413], ["Sb", 0.625, 0.625, 0.1413], ["Sb", 0.875, 0.875, 0.1413], ["Ga", 0.002, 0.9962, 0.0914], ["Ga", 0.2517, 0.25, 0.0951], ["Ga", 0.9979, 0.5046, 0.0946], ["Ga", 0.2483, 0.7491, 0.0939], ["Ga", 0.5004, 0.9987, 0.096], ["Ga", 0.7544, 0.2484, 0.0942], ["Ga", 0.504, 0.4989, 0.0934], ["Ga", 0.7567, 0.7459, 0.0925], ["Sb", 0.1277, 0.3802, 0.052], ["Sb", 0.381, 0.128, 0.048], ["Sb", 0.1364, 0.872, 0.04], ["Sb", 0.3599, 0.6067, 0.0482], ["Sb", 0.65, 0.3881, 0.0434], ["Sb", 0.875, 0.1244, 0.0458], ["Sb", 0.6255, 0.8731, 0.0503], ["Sb", 0.8948, 0.6285, 0.0389], ["Ga", 0.0117, 0.2539, 0.0061], ["Ga", 0.2969, 0.9758, 1.0], ["Ga", 0.0563, 0.7166, 0.9897], ["Ga", 0.2267, 0.4974, 0.9949], ["Ga", 0.5306, 0.2414, 0.0087], ["Ga", 0.7186, 0.0272, 0.004], ["Ga", 0.4749, 0.7534, 0.0136], ["Ga", 0.8233, 0.4609, 0.9947], ["Al", 0.7415, 0.8387, 0.9317], ["Al", 0.8376, 0.0203, 0.6277], ["Al", 0.7256, 0.4437, 0.589], ["O", 0.8488, 0.5955, 0.8647], ["O", 0.9257, 0.1548, 0.5362], ["Al", 0.776, 0.6068, 0.9134], ["O", 0.8227, 0.4848, 0.9357], ["O", 0.2527, 0.4081, 0.7731], ["O", 0.8405, 0.3487, 0.7698], ["O", 0.6164, 0.5677, 0.7025], ["Al", 0.9838, 0.8747, 0.9137], ["O", 0.501, 0.7103, 0.9586], ["O", 0.8648, 0.1756, 0.7141], ["O", 0.0834, 0.6811, 0.853], ["O", 0.5247, 0.071, 0.5076], ["O", 0.0469, 0.5118, 0.9036], ["Al", 0.1373, 0.3284, 0.7067], ["O", 0.0628, 0.508, 0.5247], ["Al", 0.8776, 0.2066, 0.7707], ["O", 0.4127, 0.2658, 0.8123], ["O", 0.7741, 0.1258, 0.7896], ["Al", 0.3679, 0.3618, 0.54], ["O", 0.9368, 0.3636, 0.9755], ["O", 0.5201, 0.6401, 0.7736], ["O", 0.4711, 0.2762, 0.5654], ["Al", 0.7351, 0.6415, 0.7123], ["Al", 0.3866, 0.3597, 0.9314], ["O", 0.3909, 0.4528, 0.597], ["O", 0.5249, 0.8803, 0.6126], ["O", 0.2505, 0.0292, 0.9457], ["Al", 0.4731, 0.5741, 0.7206], ["Al", 0.1392, 0.3316, 0.6148], ["O", 0.6409, 0.6135, 0.8951], ["O", 0.0066, 0.9427, 0.8647], ["O", 0.2249, 0.3988, 0.5396], ["Al", 0.4578, 0.1822, 0.8531], ["Al", 0.329, 0.767, 0.8674], ["Al", 0.7262, 0.1035, 0.7047], ["Al", 0.8539, 0.966, 0.8571], ["O", 0.3292, 0.8461, 0.6801], ["O", 0.4812, 0.0182, 0.9313], ["O", 0.6323, 0.9247, 0.7807], ["O", 0.8027, 0.3288, 0.5863], ["Al", 0.5206, 0.2227, 0.7739], ["O", 0.7177, 0.7578, 0.7422], ["O", 0.7281, 0.7874, 0.5104], ["Al", 0.4031, 0.9717, 0.5996], ["Al", 0.4206, 0.5748, 0.5597], ["Al", 0.6208, 0.9965, 0.6106], ["O", 0.2341, 0.6094, 0.6664], ["O", 0.3437, 0.0841, 0.866], ["Al", 0.2531, 0.7267, 0.6982], ["O", 0.2228, 0.851, 0.8453], ["O", 0.7604, 0.2911, 0.8464], ["Al", 0.5726, 0.5309, 0.6514], ["Al", 0.8047, 0.8515, 0.5501], ["O", 0.2632, 0.3879, 0.69], ["O", 0.9022, 0.9209, 0.6597], ["O", 0.8613, 0.9117, 0.8039], ["O", 0.4256, 0.4774, 0.8298], ["O", 0.1793, 0.4709, 0.6135], ["Al", 0.93, 0.2398, 0.6699], ["O", 0.6138, 0.1706, 0.7265], ["Al", 0.0845, 0.3554, 0.5275], ["Al", 0.1767, 0.5356, 0.5587], ["Al", 0.3805, 0.7268, 0.771], ["O", 0.3757, 0.6776, 0.6016], ["O", 0.3249, 0.0661, 0.5569], ["Al", 0.1287, 0.4897, 0.7743], ["O", 0.7415, 0.9583, 0.9576], ["O", 0.0489, 0.4239, 0.7347], ["O", 0.1448, 0.6692, 0.5875], ["O", 0.4121, 0.8797, 0.9882], ["Al", 0.7368, 0.6766, 0.6241], ["Al", 0.2679, 0.9413, 0.5289], ["O", 0.7562, 0.9632, 0.5861], ["O", 0.3693, 0.8586, 0.9066], ["O", 0.197, 0.7995, 0.5193], ["O", 0.1142, 0.7654, 0.6713], ["Al", 0.4862, 0.8585, 0.9398], ["O", 0.6015, 0.4233, 0.6178], ["O", 0.4339, 0.4913, 0.914], ["O", 0.1469, 0.607, 0.9679], ["O", 0.4572, 0.4524, 0.7475], ["Al", 0.7274, 0.3715, 0.8057], ["O", 0.4981, 0.8574, 0.8372], ["O", 0.3517, 0.2759, 0.8878], ["O", 0.5111, 0.0698, 0.5901], ["O", 0.4175, 0.2348, 0.7339], ["O", 0.6271, 0.1394, 0.9825], ["Al", 0.904, 0.4272, 0.732], ["Al", 0.2639, 0.7336, 0.5678], ["O", 0.7698, 0.537, 0.6317], ["O", 0.6274, 0.6236, 0.4816], ["O", 0.2625, 0.6517, 0.8947], ["Al", 0.8833, 0.5098, 0.6616], ["O", 0.4547, 0.4731, 0.521], ["O", 0.0952, 0.1916, 0.9686], ["O", 0.4389, 0.518, 0.6697], ["O", 0.3559, 0.6532, 0.726], ["Al", 0.352, 0.3647, 0.7327], ["O", 0.355, 0.9063, 0.4864], ["Al", 0.0201, 0.8644, 0.6863], ["O", 0.1287, 0.6272, 0.7724], ["O", 0.5937, 0.6626, 0.6308], ["Al", 0.6006, 0.7818, 0.7753], ["Al", 0.7573, 0.9861, 0.7794], ["O", 0.6915, 0.5137, 0.805], ["O", 0.9503, 0.3556, 0.4975], ["O", 0.2913, 0.6107, 0.538], ["O", 0.2482, 0.8044, 0.7565], ["O", 0.2379, 0.4521, 0.8586], ["Al", 0.5141, 0.6092, 0.9205], ["O", 0.5316, 0.6777, 0.5535], ["Al", 0.484, 0.3375, 0.6127], ["O", 0.1363, 0.9968, 0.5139], ["O", 0.5975, 0.3419, 0.7876], ["O", 0.3596, 0.2467, 0.5064], ["O", 0.7854, 0.7117, 0.9479], ["O", 0.8457, 0.8641, 0.8951], ["Al", 0.5539, 0.1418, 0.9356], ["O", 0.5292, 0.1073, 0.8114], ["Al", 0.3515, 0.9986, 0.909], ["Al", 0.1727, 0.7298, 0.8065], ["O", 0.1564, 0.0337, 0.7954], ["O", 0.8662, 0.1109, 0.8711], ["O", 0.8454, 0.5503, 0.7153], ["O", 0.7044, 0.0068, 0.8488], ["O", 0.0336, 0.3173, 0.5781], ["O", 0.307, 0.0034, 0.7291], ["O", 0.4814, 0.264, 0.9533], ["Al", 0.2425, 0.188, 0.8722], ["Al", 0.1135, 0.6399, 0.6391], ["O", 0.1027, 0.093, 0.5869], ["O", 0.8914, 0.6734, 0.7976], ["Al", 0.9851, 0.1887, 0.8636], ["Al", 0.1142, 0.9317, 0.832], ["Al", 0.5733, 0.9743, 0.8253], ["Al", 0.2361, 0.121, 0.5978], ["Al", 0.7269, 0.1549, 0.8534], ["O", 0.4908, 0.0221, 0.6865], ["O", 0.4831, 0.2553, 0.6543], ["O", 0.8824, 0.3735, 0.6808], ["O", 0.9918, 0.1911, 0.8062], ["O", 0.3203, 0.8699, 0.5739], ["Al", 0.6684, 0.661, 0.5342], ["O", 0.0404, 0.7506, 0.9318], ["O", 0.0713, 0.8416, 0.7914], ["Al", 0.0981, 0.4225, 0.8642], ["Al", 0.949, 0.4157, 0.9249], ["O", 0.2786, 0.3944, 0.9615], ["Al", 0.2505, 0.9697, 0.6793], ["Al", 0.352, 0.5532, 0.8688], ["O", 0.5859, 0.1746, 0.8836], ["Al", 0.3053, 0.4945, 0.646], ["O", 0.9921, 0.5773, 0.6463], ["O", 0.4544, 0.6753, 0.8758], ["O", 0.9383, 0.8776, 0.5364], ["Al", 0.1932, 0.9401, 0.7542], ["Al", 0.1234, 0.6425, 0.9096], ["O", 0.7588, 0.7415, 0.5799], ["O", 0.6079, 0.8346, 0.9089], ["Al", 0.4499, 0.1471, 0.5419], ["O", 0.255, 0.2544, 0.6095], ["Al", 0.5344, 0.4861, 0.7933], ["Al", 0.0684, 0.1088, 0.5361], ["Al", 0.575, 0.7546, 0.8647], ["O", 0.0225, 0.9715, 0.9481], ["O", 0.1402, 0.2176, 0.7388], ["Al", 0.1104, 0.0765, 0.9409], ["Al", 0.1316, 0.1777, 0.7885], ["O", 0.9991, 0.3235, 0.8845], ["Al", 0.9087, 0.2422, 0.5798], ["O", 0.1197, 0.9577, 0.7046], ["O", 0.7696, 0.9767, 0.7248], ["O", 0.3163, 0.6873, 0.8181], ["O", 0.1231, 0.2201, 0.5074], ["Al", 0.8053, 0.8493, 0.7027], ["Al", 0.3175, 0.3707, 0.8225], ["Al", 0.5025, 0.7416, 0.6013], ["O", 0.1136, 0.1328, 0.887], ["O", 0.036, 0.4742, 0.8189], ["O", 0.7757, 0.7337, 0.6709], ["O", 0.2946, 0.0283, 0.634], ["O", 0.9325, 0.8189, 0.7266], ["O", 0.7136, 0.5357, 0.5509], ["Al", 0.4923, 0.1652, 0.6934], ["O", 0.0679, 0.2855, 0.6617], ["O", 0.8983, 0.1556, 0.6266], ["Al", 0.4247, 0.9228, 0.7147], ["O", 0.7087, 0.0558, 0.6521], ["Al", 0.9364, 0.8038, 0.7801], ["Al", 0.9758, 0.6035, 0.8355], ["O", 0.6689, 0.7356, 0.8239], ["O", 0.4734, 0.828, 0.7502], ["Al", 0.7628, 0.6305, 0.8223], ["O", 0.1958, 0.2575, 0.8282]]}, "definitions": "The barrier for holes is the channel's valence edge less the insulator's, and that for electrons is the insulator's conduction edge less the channel's. By our own rule, the glass's valence edge passes over one filled level for every 20 anions, which in oxides usually puts it 0.2 to 0.7 eV under the highest, and with nitrogen can put it further. Its conduction edge passes over up to as many empty levels that are spread over fewer than ten atoms.", "run_times": ["r²SCAN and HSE06 on the channel's crystal in our DFT code (8 atoms): 64 s on 16 vCPUs (AMD EPYC).", "melt, quench and vibrations of the glass with PET-MAD, 6 runs (125 atoms): 1,840 to 2,189 s each on 4 vCPUs (Intel Xeon).", "r²SCAN relaxation of the glass in our DFT code, 6 runs (125 atoms): 111 to 282 s each on 16 vCPUs (AMD EPYC, Intel Xeon).", "levels of the glass in our DFT code, once with HSE06 and twice with dielectric-dependent PBE0, 6 runs (125 atoms): 141 to 354 s each on 16 vCPUs (AMD EPYC, Intel Xeon).", "melt and quench of the insulator on the channel with PET-MAD, 10 runs (285 atoms): 723 to 1,754 s each on 16 vCPUs (AMD EPYC, Intel Xeon).", "r²SCAN relaxation of the stack in our DFT code, 10 runs (285 atoms): 217 to 1,145 s each on 16 vCPUs (AMD EPYC, Intel Xeon)."]}